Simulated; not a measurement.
{"formula": "Sb8Te9", "space_group": "R-3m", "property": "orbital make-up of the electronic states", "method": {"name": "r²SCAN+rVV10, with Löwdin's projections of the states", "program": "our DFT code", "known_error": "In our tests on 61 crystals, our DFT code and VASP agreed within 0.05 eV on a centre and 1 point on a share nine times in ten, but another choice of orbitals often changes a share by 10 to 60% of itself, and typically moves a centre by 0.1 eV, or by 0.3 for an early metal's d and 0.7 for a metal's p."}, "notes": ["Our DFT code projects the states on free atoms' orbitals, made orthogonal by Löwdin's method, and our own script averages over energy, so counts and shares are approximate.", "A shell's centre is the mean energy of the middle 80% of its filled states, over all its element's atoms, and its marks are the means around their 10% and 90% points. Its count includes its share of the bonds, so a formally empty shell has one too.", "Energies are from the Fermi level, and states are counted down to −17 eV. A shell may have gaps between its marks, so its centre is a mean and needn't be a level. Weight in a distant band can pull a mark far out, and the centre too.", "Densities of states are of both spins, and are converged to about 5%, except beside narrow peaks and in dips. Those at the Fermi level are averaged over about 0.1 eV, so beside a steep edge they take in its tail.", "The rest of the states lies in shells that aren't named, such as most elements' outer s, or in no orbital, as between the atoms.", "These states are calculated without spin–orbit coupling, which would split Sb 5p and Te 5p."], "caution": "The crystal's structure or ground state is in some doubt; see the notes after the results.", "values": {"filled_shells": {"Sb 5s": {"electrons_per_atom": 1.9, "centre_eV": -9.42, "lower_mark_eV": -12.7, "upper_mark_eV": -2.9}, "Sb 5p": {"electrons_per_atom": 2.9, "centre_eV": -4.06, "lower_mark_eV": null, "upper_mark_eV": -1.8}, "Te 5s": {"electrons_per_atom": 1.9, "centre_eV": -11.69, "lower_mark_eV": -13.1, "upper_mark_eV": -7.4}, "Te 5p": {"electrons_per_atom": 4.2, "centre_eV": -3.21, "lower_mark_eV": -6.5, "upper_mark_eV": -1.2}}, "states_at_the_fermi_level_per_eV_per_atom": 0.011, "mean_states_per_eV_per_atom_in_ranges_from_the_fermi_level": {"−1.5 to 0 eV": 0.35, "−0.3 to 0 eV": 0.027, "0 to 0.3 eV": 0.089, "0 to 1.5 eV": 0.63}, "shares_at_the_fermi_level_percent": {"Sb 5p": 63, "Te 5p": 22, "Te 5s": 8, "Sb 5s": 4, "the rest": 4}, "states_at_the_fermi_level_per_eV_per_atom_of_its_element": {"Sb 5s": 0.001, "Sb 5p": 0.014, "Te 5s": 0.002, "Te 5p": 0.004}}, "structure": {"cell": {"a": 4.294, "c": 103.923}, "sites": [["Sb", "6c", 0, 0, 0.1179], ["Sb", "6c", 0, 0, 0.174], ["Sb", "6c", 0, 0, 0.3523], ["Sb", "6c", 0, 0, 0.4133], ["Te", "3a", 0, 0, 0], ["Te", "6c", 0, 0, 0.0637], ["Te", "6c", 0, 0, 0.2344], ["Te", "6c", 0, 0, 0.2981], ["Te", "6c", 0, 0, 0.4676]], "relaxed_in": "r²SCAN+rVV10", "starting_structure": "a measured one from the Crystallography Open Database"}, "ground_state": {"method": "r²SCAN+rVV10", "program": "our DFT code", "energy_above_hull_meV_per_atom": 3, "magnetic_order": "none"}, "notes_on_the_results": {"notes": ["Part of Sb 5p lies far down, among the s bands, which pull its lower mark down to −9.3 eV, so that isn't given as a value.", "Within 1.5 eV of the Fermi level the density of states, per eV and atom and averaged over about 0.1 eV, is highest (0.97) at +0.85 eV. Within 1.5 eV of the Fermi level it is lowest (0.011) at the Fermi level.", "The remaining notes are on the crystal's structure and ground state.", "The ground state's bands, in r²SCAN+rVV10, touch or overlap only slightly, and that functional can close a real gap."]}, "run_times": {"this_property": ["Our DFT code, r²SCAN+rVV10 single point with density of states (17 atoms, 8×8×8 k-mesh, 18×18×18 k-mesh for the density of states): 5.0 min on 16 vCPUs (AMD EPYC)."]}}